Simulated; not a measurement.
{"formula": "Sr4Zr4O11", "space_group": "P1", "property": "lattice thermal conductivity", "of": {"temperature_K": 600}, "method": {"name": "the phonons' Boltzmann equation with three-phonon, four-phonon and isotope scattering, and wave-like tunnelling between branches, on forces from r²SCAN", "program": "The DFT code, phono3py 4.13 and FourPhonon 1.3, with our own scripts for the force constants", "known_error": "In our tests near 300 K, some in PBEsol, crystals that were too anharmonic for this method or had imaginary modes came out at 0.3 to 4 times the measured value."}, "notes": ["The crystal is taken as perfectly ordered, and any mixing of its elements on one kind of site, as in a solid solution, would usually lower the conductivity, and greatly if their masses differ widely.", "An element's sites are numbered in the order in which the structure lists them.", "Wavevectors q are in the reciprocal axes of the conventional cell."], "caution": "Some of these results are doubtful; see the notes after them.", "structure": {"cell": {"a": 5.814, "b": 5.828, "c": 8.22, "alpha": 89.85, "beta": 89.99, "gamma": 90.02}, "sites": [["Sr", "1a", 0, 0, 0], ["Sr", "1a", 0.0069, 0.0442, 0.499], ["Sr", "1a", 0.5013, 0.5521, 0.4999], ["Sr", "1a", 0.5124, 0.4985, 0.0065], ["Zr", "1a", 0.0032, 0.5232, 0.7533], ["Zr", "1a", 0.0079, 0.5227, 0.2521], ["Zr", "1a", 0.5043, 0.0225, 0.7543], ["Zr", "1a", 0.5052, 0.0242, 0.253], ["O", "1a", 0.0782, 0.5422, 0.0039], ["O", "1a", 0.2235, 0.8064, 0.2934], ["O", "1a", 0.2296, 0.7948, 0.7117], ["O", "1a", 0.2938, 0.31, 0.289], ["O", "1a", 0.4327, 0.0345, 0.0045], ["O", "1a", 0.5735, 0.014, 0.5061], ["O", "1a", 0.7272, 0.7453, 0.7972], ["O", "1a", 0.7224, 0.7385, 0.2227], ["O", "1a", 0.7749, 0.2488, 0.7937], ["O", "1a", 0.7926, 0.2374, 0.2154], ["O", "1a", 0.9391, 0.5, 0.5057]], "relaxed_in": "r²SCAN", "starting_structure": "a calculated one from the Open Quantum Materials Database"}, "values": {"conductivity_W_per_m_K": null}, "ground_state": {"method": "r²SCAN", "program": "dft", "energy_above_hull_meV_per_atom": 58, "magnetic_order": "none"}, "notes_on_the_results": {"notes": ["The conductivity isn't settled, since at 600 K the calculated widths of its phonons are on average 10.5% of their frequencies, and we trust this perturbation theory only up to 8%. The fitted force constants give no imaginary phonon.", "The solution itself came to 1.56 W/(m K), as a mean over directions. That and the figures below may be far off, and count as no values. In our tests, crystals that were too anharmonic mostly came out at 0.4 to 0.9 times their measured conductivities, but CuI at 4 times. The force constants were fitted to the forces in 296 randomly displaced supercells, with Born charges found by perturbation theory with r²SCAN.", "By direction, the solution came to 1.58 W/(m K) along a, 1.50 along b and 1.59 along c, and its principal values are 1.35, 1.59 and 1.74. The lowest lies 38° from b.", "The heat capacity is 2.68 MJ/(m³ K). In displacements as large as classical thermal motion's, the cubic forces are 21% of the harmonic ones. The strongest bonds set that figure, which says little of a loosely held atom. Over all the modes, most of which carry little heat, the phonons' widths are on average 10.5% of their frequencies. Four-phonon collisions make 24% of the scattering of those that carry the heat.", "Half of the heat is carried by phonons below 54 cm⁻¹, and nine tenths below 349, in a spectrum that reaches 779. Half is carried by free paths of over 7.6 nm, in modes that hold 0.34% of the heat capacity. Half is carried by phonons that are faster than 3.1 km/s, and half by those that live longer than 2.1 ps. These medians follow whichever modes still carry the heat, so more scattering can raise them.", "By frequency, in steps of 100 cm⁻¹ from zero, the shares of the heat are 69, 11, 7, 5, 3 and 2%, with 3% above 600. By branch, counted from the lowest at each wavevector, the first 6 carry 21, 30, 14, 2, 0 and 0%, and the other 51 together 32%.", "These are the 8 modes with the largest shares of the heat on this mesh of 405 wavevectors, each with its number of equivalent wavevectors, its frequency, speed and lifetime, and their joint share: branch 2 at q = (0, 1/9, 0), ×2, 25 cm⁻¹, 3.9 km/s, 16 ps, 4.3%; branch 2 at q = (1/9, 0, 0), ×2, 25 cm⁻¹, 3.8 km/s, 16 ps, 4.2%; branch 3 at q = (1/9, 0, 0), ×2, 42 cm⁻¹, 6.4 km/s, 5.5 ps, 4.0%; branch 2 at q = (0, 0, 1/5), ×2, 33 cm⁻¹, 3.8 km/s, 9.9 ps, 3.4%; branch 1 at q = (0, 0, 1/5), ×2, 30 cm⁻¹, 3.5 km/s, 11 ps, 3.3%; branch 1 at q = (0, 1/9, 0), ×2, 24 cm⁻¹, 3.6 km/s, 11 ps, 2.5%; branch 3 at q = (0, 1/9, 0), ×2, 41 cm⁻¹, 6.1 km/s, 3.6 ps, 2.3%; branch 3 at q = (0, 0, 1/5), ×2, 57 cm⁻¹, 6.5 km/s, 2.1 ps, 2.2%. The modes nearest Γ also stand for the longer waves that the mesh misses, so their shares, and those of the lowest frequencies, depend on the mesh. The four-phonon rates are sampled at random, so the lifetime and share of a mode that is scattered mostly that way can be far off.", "It would be 15% higher without four-phonon scattering, the same with one isotope of each element, and the same by relaxation times, which treat every collision as resisting the flow. Tunnelling between modes gives 56% of it, or 0.88 W/(m K), which is left out of the shares of the heat above. Our own correction for the longest sound waves, which phono3py's mesh samples poorly, gives 8% of the conductivity. In grains of 100 nm, whose walls scatter every phonon, it is 1.46 W/(m K), or 94% as much. That includes 0.88 W/(m K) of tunnelling, which was calculated again with the walls' scattering added to the modes' widths. Of the heat in those grains, tunnelling aside, half is carried below 63 cm⁻¹ and nine tenths below 381, and the lowest three branches carry 60%. With tunnelling, the conductivity within such a grain is 1.48 W/(m K) along a, 1.39 along b and 1.51 along c. Tunnelling isn't calculated again for the mean values without four-phonon scattering and with one isotope of each element, but is held at 0.88 W/(m K).", "By the fitted force constants, the lowest optical mode at Γ is 75 cm⁻¹, with 57% of its kinetic energy on Sr (26% on Sr4 and 20% on Sr2) and 39% on O (14% on O7); and the lowest mode of the waves that double the cell, at q = (0, 0, 1/2), is 58 cm⁻¹, with 54% of its kinetic energy on Sr (16% on Sr4 and 14% on Sr2), 24% on Zr (11% on Zr2 and 11% on Zr4) and 22% on O. A mode can be low because its atoms are heavy, so these shares needn't show which atom is held most loosely.", "At 600 K its phonons are strongly damped. Heat then also shifts their frequencies, which is left out, and can change the value by a third or more.", "A separate calculation of its harmonic spectrum, by frozen waves, found no imaginary mode at its own wavevectors.", "The remaining notes are on the crystal's structure and ground state.", "At its size, the gap in r²SCAN is typically 20 to 40% too narrow, by our tests, and can be under half the real one."]}, "run_times": {"this_property": ["Drawing of randomly displaced supercells: 11 s on 4 vCPUs (Intel Xeon).", "r²SCAN single point, 300 runs: from 6 s (57 atoms, 6 k-points) to 58 s (95 atoms, 2×2×2 k-mesh) on 16 vCPUs, summing to 93 min.", "r²SCAN DFPT permittivity and Born charges with their ground state (19 atoms, 150 k-points, further k-points of its own for the field's response): 3.8 min on 16 vCPUs (Intel Xeon).", "phono3py and FourPhonon, phonon Boltzmann transport with three-phonon scattering and randomly sampled four-phonon processes, after a fit of force constants to given forces (19 atoms, 405 three-phonon q-points): 34 min on 32 vCPUs (Intel Xeon).", "Together these used 44 vCPU-hours."]}}